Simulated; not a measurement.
{"reaction": "VO(OiPr)3 → V(O)H(OiPr)2 + Me2CO", "what": "β-Hydride elimination from OiPr in triisopropoxooxovanadium, in the gas", "ligands": {"OiPr": "isopropoxo"}, "about": "Each species is calculated as one uncharged molecule in vacuum, in its lowest form found, whatever its form in a real solid, liquid or vapour. Molecules are chosen to fill series, and some have never been made.", "series": ["β-Hydride elimination from OiPr in MO(OiPr)3, in the gas", "β-Hydride elimination from X in V(O)X3, in the gas"], "method": {"program": "The DFT code, in Gaussian basis sets, with all electrons and scalar relativity (X2C).", "structures": "Shapes, conformers and spins were searched with the learned potential OrbMol-v2. The lowest few of each spin were then relaxed in PBE0-D3(BJ), which also gave the harmonic vibrations. That used x2c-TZVPPall on C and H, and the energies' basis on other atoms.", "energies": "Single points on those structures, each with a search for lower electronic states, in x2c-TZVPPall (quadruple zeta from K on) with added diffuse functions, and with no counterpoise correction. Open shells are unrestricted, and so is a singlet where that lowers it. Each species has the spin that is lowest in ωB97M-V, which is the main method. ωB97M(2) is a double hybrid.", "CCSD(T)": "On restricted Hartree–Fock orbitals, in x2c-TZVPPall, plus MP2's change on going to x2c-QZVPPall with added diffuse functions. Hf to Hg instead have cc-pwCVTZ-PP and cc-pwCVQZ-PP, with core potentials. The valence is correlated, with any shells just under it, and the rest is frozen. It isn't extrapolated to a complete basis.", "thermal_terms": "An ideal gas at 1 bar, of rigid rotors with PBE0-D3(BJ)'s unscaled harmonic vibrations. The entropy of modes under about 100 cm⁻¹ is damped by Grimme's formula. Only one conformer counts, so entropies and free energies of floppy molecules are rough. All the methods share these terms, and the spin–orbit shift.", "charges_and_bond_orders": "Intrinsic charges and spin populations come from the DFT code's own form of intrinsic atomic orbitals, and bond orders are Wiberg–Mayer indices in similar orbitals.", "spin_orbit_coupling": "Only degenerate radicals' first-order lowering is counted, from their PBE0 orbitals, or for a free atom from the DFT code's built-in PBE atom."}, "check_against_measurements": "This kind of step is unchecked, as the check had no such case. On 16 measured enthalpies of reductive elimination (of H2, CH4, SiH4 or a halogen, mostly from groups 13 and 14), ωB97M-V is off by a mean of 11 kJ/mol (3.7%), and passes the marks that were set beforehand.", "check_of_the_search": "Of 139 random reactions that were searched again, with 2.5 times the effort and other random starts, 0 of 263 species and 2 of 32 saddles came out over 4 kJ/mol lower. The largest fall in a barrier was 41 kJ/mol (13%). The reaction enthalpies moved by a mean of 0.1 kJ/mol (0.04%). That leaves out 1 whose repeat hadn't ended.", "products_less_reactants": {"enthalpy_at_298_K_kJ_per_mol": {"ωB97M-V": 166.9, "PBE0-D3(BJ)": 181.4, "r²SCAN-D4": 189.3, "ωB97M(2)": 180.7, "CCSD(T)": 183.3}, "agreement": "The 5 values agree on its sign. They span 22 kJ/mol, or 13% of ωB97M-V's.", "its_parts_kJ_per_mol": {"ωB97M-V electronic energy": 185.3, "spin–orbit shift": 0.0, "PBE0-D3(BJ) zero-point energy": -20.9, "heating to 298 K": 2.5}, "PBE0-D3(BJ)_entropy_at_298_K_J_per_mol_K": 206, "ωB97M-V_Gibbs_energy_at_1_bar_kJ_per_mol": {"298 K": 105, "500 K": 63, "700 K": 21}, "D3(BJ)_dispersion's_part_of_PBE0's_value_kJ_per_mol": 19.2}, "barrier": {"path": "One step, in the reactant's spin, in which a hydrogen moves from the ligand's β carbon to the centre, through a four-membered ring. No other mechanism was searched, and one may be faster.", "search": "It's the lowest found in 48 tries with the learned potential OrbMol-v2, refined in PBE0-D3(BJ). Only the potential's own saddle, which lies close by, was followed downhill to both sides.", "check_against_measurements": "This reaction counts as unchecked, as the check had too few cases like it. A check on 9 measured activation energies (of β-hydride elimination from alkyls of B, Al and Ga, and of the decay of SiH4, Si2H6 and GeH4) missed its marks, as only 5 gave a saddle in PBE0. With ωB97M-V added for such saddles, 9 of the same cases give one, and ωB97M-V is off by a mean of 10 kJ/mol (6.3%), and most on Si2H6, whose saddle lies under its products. Its changes between like molecules are 83% off, and too few are clear for a verdict.", "from_the_separate_reactants_to_the_saddle_without_tunnelling": {"enthalpy_at_298_K_kJ_per_mol": {"ωB97M-V": 194.0, "PBE0-D3(BJ)": 203.9, "r²SCAN-D4": 199.2, "ωB97M(2)": 197.6, "CCSD(T)": 202.0}, "agreement": "The 5 values agree on its sign. They span 10 kJ/mol, or 5% of ωB97M-V's.", "its_parts_kJ_per_mol": {"ωB97M-V electronic energy": 210.1, "spin–orbit shift": 0.0, "PBE0-D3(BJ) zero-point energy": -16.5, "heating to 298 K": 0.4}, "PBE0-D3(BJ)_entropy_at_298_K_J_per_mol_K": 19, "ωB97M-V_Gibbs_energy_at_1_bar_kJ_per_mol": {"298 K": 188, "500 K": 184, "700 K": 180}, "D3(BJ)_dispersion's_part_of_PBE0's_value_kJ_per_mol": 3.3}, "saddle_in_PBE0-D3(BJ)": {"imaginary_wavenumber_cm⁻¹": 190, "breaking": [{"bond": "C–H", "length_Å": 1.971, "order": 0.13}, {"bond": "V–O", "length_Å": 2.229, "order": 0.23}], "forming": [{"bond": "V–H", "length_Å": 1.673, "order": 0.61}], "moving_hydrogen's_intrinsic_charge_e": -0.26, "centre's_intrinsic_charge_e": 1.37, "atoms_Å": "V 0.000 0.000 0.000; O -0.865 0.460 -1.220; C 3.073 -1.719 -0.886; C 1.750 -1.381 -1.506; C 1.770 -0.755 -2.867; O 0.702 -1.845 -1.035; H 3.468 -2.587 -1.426; H 2.947 -1.988 0.160; H 3.789 -0.906 -0.993; H 1.569 0.302 -0.496; H 2.103 -1.527 -3.570; H 0.775 -0.419 -3.145; H 2.481 0.068 -2.917; C -1.718 -2.962 2.308; C -1.507 -2.366 0.930; C -2.814 -2.022 0.245; O -0.699 -1.222 1.075; H -2.294 -3.887 2.239; H -2.261 -2.261 2.944; H -0.760 -3.184 2.779; H -0.955 -3.083 0.309; H -3.423 -2.920 0.114; H -2.632 -1.582 -0.736; H -3.379 -1.306 0.845; C -1.398 3.168 0.680; C 0.037 2.778 0.972; C 1.006 3.317 -0.061; O 0.145 1.372 1.069; H -2.065 2.768 1.444; H -1.498 4.255 0.666; H -1.706 2.776 -0.291; H 0.321 3.162 1.959; H 2.023 2.993 0.161; H 0.735 2.955 -1.055; H 0.982 4.408 -0.069"}}, "rates": {"method": "Transition-state theory for this one path, with no tunnelling or recrossing. It's capped where the step or its reverse would outrun the collisions of hard spheres 5 Å across. It's the forward rate alone, in the high-pressure limit, so a small molecule at a reactor's pressure can be far slower, and a surface far faster. The rates aren't checked against measurements, and an error of 10 kJ/mol changes one 8-fold at 300 °C. The methods share their entropies, whose error can be tenfold too, and isn't in the spread.", "200 °C": {"log10_of_the_rate_per_s": {"ωB97M-V": -7.4, "PBE0-D3(BJ)": -8.5, "r²SCAN-D4": -8.0, "ωB97M(2)": -7.8, "CCSD(T)": -8.3}, "spread_across_methods_in_powers_of_ten": 1.1, "in_ωB97M-V": {"set_by": "the saddle", "ΔH_kJ_per_mol": 194, "log10_of_the_prefactor_of_exp(−ΔH/RT)_per_s": 14.0}}, "300 °C": {"log10_of_the_rate_per_s": {"ωB97M-V": -3.6, "PBE0-D3(BJ)": -4.5, "r²SCAN-D4": -4.0, "ωB97M(2)": -3.9, "CCSD(T)": -4.3}, "spread_across_methods_in_powers_of_ten": 0.9, "in_ωB97M-V": {"set_by": "the saddle", "ΔH_kJ_per_mol": 194, "log10_of_the_prefactor_of_exp(−ΔH/RT)_per_s": 14.1}}, "400 °C": {"log10_of_the_rate_per_s": {"ωB97M-V": -0.9, "PBE0-D3(BJ)": -1.6, "r²SCAN-D4": -1.3, "ωB97M(2)": -1.1, "CCSD(T)": -1.5}, "spread_across_methods_in_powers_of_ten": 0.8, "in_ωB97M-V": {"set_by": "the saddle", "ΔH_kJ_per_mol": 194, "log10_of_the_prefactor_of_exp(−ΔH/RT)_per_s": 14.2}}}, "species": [{"species": "VO(OiPr)3", "name": "triisopropoxooxovanadium", "formula": "C9H21O4V", "spin": "singlet", "starts_relaxed": {"by the learned potential": 64, "by DFT, until clearly higher": 2}, "in_PBE0-D3(BJ)": {"bonds_to_the_centre": [{"ligand": "O", "count": 1, "distances_Å": {"V–O": 1.569}, "bond_order": 1.98, "relaxed_force_constant_N_per_m": 841, "ligand's_intrinsic_charge_e": -0.55}, {"ligand": "OiPr", "count": 3, "distances_Å": {"V–O": 1.753}, "bond_order": 0.95, "relaxed_force_constant_N_per_m": 401, "ligand's_intrinsic_charge_e": -0.31}], "angles_degrees": {"O–V–O": [109, 110]}, "centre's_charge_e": {"intrinsic": 1.49, "Bader": 2.28}, "dipole_moment_D": 0.71, "highest_filled_level_eV": -7.71, "orbital_gap_eV": 6.17, "zero_point_energy_kJ_per_mol": 786.3, "entropy_at_298_K_J_per_mol_K": 569, "strongest_harmonic_infrared_bands_[cm⁻¹,km/mol]": [[659, 259], [868, 134], [1014, 583], [1155, 688], [3135, 249]], "atoms_Å": "V 0.000 0.000 0.000; O -0.660 0.439 -1.354; C 1.463 -2.084 -2.370; C 2.257 -1.144 -1.485; C 2.686 0.115 -2.212; O 1.518 -0.816 -0.323; H 0.571 -1.581 -2.749; H 1.156 -2.968 -1.811; H 2.067 -2.404 -3.221; H 3.148 -1.666 -1.118; H 1.812 0.649 -2.590; H 3.237 0.775 -1.541; H 3.330 -0.135 -3.057; C -3.397 -0.552 0.503; C -2.353 -1.646 0.599; C -2.311 -2.519 -0.639; O -1.076 -1.090 0.853; H -4.393 -0.986 0.393; H -3.200 0.083 -0.363; H -3.387 0.067 1.401; H -2.571 -2.273 1.472; H -3.272 -3.017 -0.787; H -1.538 -3.282 -0.543; H -2.098 -1.913 -1.521; C -1.407 3.092 0.751; C 0.077 2.804 0.858; C 0.862 3.354 -0.315; O 0.301 1.413 0.995; H -1.942 2.666 1.601; H -1.585 4.168 0.733; H -1.809 2.660 -0.168; H 0.461 3.247 1.785; H 1.921 3.115 -0.213; H 0.494 2.925 -1.249; H 0.756 4.439 -0.368"}}, {"species": "V(O)H(OiPr)2", "name": "hydridodiisopropoxooxovanadium", "formula": "C6H15O3V", "spin": "singlet", "starts_relaxed": {"by the learned potential": 36, "by DFT, until clearly higher": 3}, "in_PBE0-D3(BJ)": {"bonds_to_the_centre": [{"ligand": "O", "count": 1, "distances_Å": {"V–O": 1.564}, "bond_order": 2.0, "relaxed_force_constant_N_per_m": 864, "ligand's_intrinsic_charge_e": -0.53}, {"ligand": "H", "count": 1, "distances_Å": {"V–H": 1.622}, "bond_order": 0.8, "relaxed_force_constant_N_per_m": 203, "ligand's_intrinsic_charge_e": -0.24}, {"ligand": "OiPr", "count": 2, "distances_Å": {"V–O": 1.736}, "bond_order": 1.01, "relaxed_force_constant_N_per_m": 435, "ligand's_intrinsic_charge_e": -0.28}], "angles_degrees": {"H–V–O": [102, 106], "O–V–O": [113, 115]}, "centre's_charge_e": {"intrinsic": 1.33, "Bader": 2.11}, "dipole_moment_D": 1.97, "highest_filled_level_eV": -8.33, "orbital_gap_eV": 6.31, "zero_point_energy_kJ_per_mol": 545.9, "entropy_at_298_K_J_per_mol_K": 479, "strongest_harmonic_infrared_bands_[cm⁻¹,km/mol]": [[1024, 388], [1111, 138], [1155, 476], [1890, 160], [3136, 80]], "atoms_Å": "V 0.000 0.000 0.000; O 1.270 -0.817 0.408; H -0.683 -0.978 -1.099; C -1.321 -1.831 2.632; C -1.314 -0.317 2.614; C -0.235 0.272 3.498; O -1.155 0.160 1.286; H -0.353 -2.218 2.309; H -2.093 -2.220 1.966; H -1.520 -2.196 3.642; H -2.292 0.056 2.939; H 0.747 -0.087 3.181; H -0.245 1.361 3.446; H -0.393 -0.026 4.536; C 2.257 1.246 -2.319; C 1.530 2.133 -1.330; C 2.408 2.557 -0.171; O 0.373 1.476 -0.834; H 1.588 0.941 -3.124; H 2.633 0.352 -1.818; H 3.102 1.781 -2.755; H 1.155 3.024 -1.846; H 1.849 3.177 0.531; H 3.262 3.132 -0.535; H 2.783 1.678 0.357"}}, {"species": "Me2CO", "name": "acetone", "formula": "C3H6O", "smiles": "CC(C)=O", "spin": "singlet"}], "run_times": ["search over shapes, conformers and spins, with the learned potential OrbMol-v2, 3 runs (10 to 35 atoms): 17 to 476 s each on 4 vCPUs (AMD EPYC, Intel Xeon).", "PBE0-D3(BJ) relaxations and vibrations, in the DFT code (35 atoms): 840 s on 16 vCPUs (AMD EPYC).", "single points in four functionals, with PBE0's charges and bond orders, in the DFT code, 2 runs (35 atoms): 230 to 241 s each on 16 vCPUs (AMD EPYC).", "PBE0-D3(BJ) relaxations and vibrations, in the DFT code (25 atoms): 528 s on 8 vCPUs (AMD EPYC).", "single points in four functionals, with PBE0's charges and bond orders, in the DFT code (25 atoms): 218 s on 8 vCPUs (AMD EPYC).", "PBE0-D3(BJ) relaxations and vibrations, in the DFT code (10 atoms): 15 s on 4 vCPUs (AMD EPYC).", "single points in four functionals, with PBE0's charges and bond orders, in the DFT code (10 atoms): 29 s on 4 vCPUs (AMD EPYC).", "CCSD(T) in a triple-zeta basis, and MP2 in a quadruple-zeta one, in the DFT code, 3 runs (25 to 35 atoms): 31 to 81 s each on one H200.", "CCSD(T) in a triple-zeta basis, and MP2 in a quadruple-zeta one, in the DFT code (10 atoms): 11 s on 8 vCPUs (AMD EPYC).", "search for the saddle point, with the learned potential OrbMol-v2 (35 atoms): 1,515 s on 4 vCPUs (AMD EPYC).", "PBE0-D3(BJ) saddle search and vibrations, in the DFT code (35 atoms): 297 s on 16 vCPUs (AMD EPYC)."]}